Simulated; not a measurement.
{"material": "amorphous SiO₂/largely crystalline HfO₂ with an oxide layer of 50% Tm and 50% Zr", "family": "dipole layers between amorphous silica and largely crystalline hafnia", "design": {"dopant": "Tm", "codopant": "Zr", "share": 50}, "added_cations_1e14_per_cm2": {"Tm": 3.63, "Zr": 3.63}, "method": "Learned potentials made this structure. NEP89 quenched the two films, and PET-MAD relaxed them, and then, with every mass set to 25 u, melted the middle of the stack at 5000 K, held it at 3200 K for 4.5 ps, cooled it to 1400 K in 9 ps and then to 100 K, and relaxed it. r²SCAN in our DFT code at 500 eV (PAW, Γ point, dipole correction) then relaxed it for up to 12 steps, towards 0.12 eV/Å. Atoms tagged 0 stayed where the potentials put them, and those tagged 2 moved as one body. The undoped stacks' and crystalline oxides' values were calculated beforehand in our DFT code, with the same PAW files. A threshold shift is the vacuum step of a blank, which is the same stack with a layer of HfO₂, less this stack's. The learned potential is poor for open 4f shells, so it melted Lu in place of Tm, and only the DFT relaxation tells the two apart. There Tm is trivalent, with its 4f electrons held in the core, so their levels are left out of the gap.", "check_against_measurements": "This method missed its check: for six elements, differences between mean shifts were 0.32 V off, where 0.25 was allowed and predicting no change gives 0.44. That supports a large change's direction, and not its size. The other quantities are unchecked. No measured shift was compared for Tm. No measured shift was compared for Zr.", "limits": "There is no silicon channel, gate metal or fixed charge, and the layer was put at the interface by hand. The potentials have no explicit long-range electrostatics. PET-MAD's energies favour large dipoles more than r²SCAN's do, so it probably exaggerates differences between layers. The slab's free faces can set its gap. The melt's height is fixed by an assumed volume for each oxide, which the added thickness mostly repeats.", "note": "This is one small glass. Its step scatters from glass to glass by 0.6 to 1.2 V, depending on the layer, so only the mean of many is a prediction. A state's shares are as our DFT code divides it among the atoms, and another division would give other shares.", "caution": "Some of these results are doubtful; see the notes after them.", "zero_of_the_shifts": "The blank only adds HfO₂ to HfO₂, which should shift nothing, yet its vacuum step lies 0.26 ± 0.05 V from that of the stack with no layer, for an unknown cause. So the zero of these shifts is unsure by about that much, and those from the blank were mostly more negative than the measured ones. This layer's mean shift is negative from the blank and positive from the stack with no layer, so the calculation doesn't show which way it moves a threshold.", "threshold_shift_of_all_cells_V": {"mean": -0.135, "standard_error": 0.071, "cells": 128, "mean_from_the_stack_with_no_layer": 0.13}, "r2SCAN": {"vacuum_step_hafnia_less_silica_eV": -1.237, "slab_gap_eV": 3.72, "highest_filled_state_shares": {"O": 0.96, "Si": 0.0, "Hf": 0.04, "Tm": 0.0, "Zr": 0.0}, "lowest_empty_state_shares": {"O": 0.39, "Si": 0.0, "Hf": 0.29, "Tm": 0.01, "Zr": 0.3}, "threshold_shift_V": -0.177, "largest_force_left_eV_per_angstrom": 0.102, "dopants": {"Tm": {"effective_coordination_number": 5.59, "oxygen_bond_angstrom": 2.227, "share_of_its_oxygens_on_Si": 0.43, "share_of_its_oxygens_on_Hf": 0.67}, "Zr": {"effective_coordination_number": 5.6, "oxygen_bond_angstrom": 2.101, "share_of_its_oxygens_on_Si": 0.29, "share_of_its_oxygens_on_Hf": 0.71}}, "Si_O_Si_bridges": 41, "oxygens_on_one_Si": 13, "O_O_bonds": 0}, "structure_from_the_learned_potentials": {"cell_angstrom": [10.5, 10.5, 29.0], "elements": "O O O O O Si Si O Si Si Si O Si Si O O O Si O Si Si O O Si Si Si O O O O O Si O O O O O O O O Si O O O Si O O O O O O O O Si O O O Si Si O Si Si Si O Si O Si O O O O O Hf O O O Hf O Hf O O O O O O O Hf O O O Hf Hf O O O O Hf O O O O O O Hf Hf O Hf O Hf O O Hf O O Hf Hf O O Hf O Hf O Hf O Hf O Hf O O Hf O Hf O O Hf O O O O O O O Hf Hf O Tm Tm O O Tm O O Zr O O O O Tm O O O O Zr O Zr Zr", "tags": "1010110000001111001011010011000100110011101000010101110010110100101101102112222212121122122122212121111111122221112221122112111222121212212112111111111111111111111111", "positions_angstrom": [[6.186, 7.875, 12.351], [6.463, 9.793, 5.253], [5.499, 3.574, 10.586], [7.145, 3.904, 5.634], [4.358, 4.371, 14.185], [8.96, 1.918, 8.502], [5.062, 9.721, 6.091], [4.737, 3.018, 6.177], [2.286, 0.317, 6.171], [1.471, 7.931, 7.44], [6.609, 5.971, 8.526], [3.157, 4.156, 7.907], [1.242, 8.027, 10.688], [5.846, 5.005, 11.279], [1.325, 8.009, 9.075], [2.084, 4.78, 12.903], [5.326, 6.929, 8.152], [5.747, 4.28, 6.369], [2.567, 8.545, 11.422], [3.699, 2.698, 7.367], [9.574, 9.135, 12.472], [0.152, 4.087, 11.289], [3.79, 0.089, 5.535], [10.144, 2.553, 11.487], [8.681, 3.822, 6.202], [6.807, 9.943, 8.52], [10.427, 8.902, 11.131], [5.53, 4.145, 16.729], [4.597, 8.189, 5.981], [6.177, 4.528, 7.92], [0.676, 4.201, 8.546], [4.302, 2.636, 10.087], [8.748, 3.639, 7.822], [8.982, 10.395, 5.314], [10.142, 5.464, 13.522], [6.622, 5.889, 10.142], [1.889, 9.407, 6.882], [8.011, 6.479, 7.806], [9.559, 2.07, 10.031], [7.578, 0.975, 8.695], [2.067, 4.073, 9.052], [4.516, 2.015, 8.586], [4.395, 5.652, 11.81], [9.978, 0.842, 7.53], [9.97, 1.032, 5.914], [5.452, 10.163, 7.63], [8.366, 7.775, 5.491], [2.87, 3.462, 10.291], [2.732, 6.909, 7.188], [10.367, 9.938, 13.593], [0.962, 0.732, 5.307], [3.413, 0.288, 13.393], [5.482, 1.96, 13.363], [9.848, 6.833, 14.472], [9.45, 2.54, 5.555], [2.49, 1.681, 7.044], [6.759, 4.89, 12.578], [7.912, 9.303, 5.832], [6.695, 9.206, 11.567], [6.608, 9.214, 9.943], [9.066, 6.73, 6.546], [3.567, 5.325, 13.2], [4.341, 6.862, 6.842], [4.889, 5.607, 5.937], [4.62, 0.977, 12.512], [9.337, 5.275, 5.864], [0.695, 5.25, 12.229], [8.132, 9.741, 12.038], [0.046, 7.358, 6.876], [3.396, 6.776, 13.979], [0.902, 6.538, 11.306], [7.828, 9.237, 7.466], [9.613, 9.328, 22.207], [0.561, 7.226, 15.436], [6.592, 1.014, 18.495], [0.226, 0.579, 21.927], [6.945, 7.578, 23.298], [5.794, 2.328, 23.737], [4.354, 2.327, 22.218], [2.985, 9.32, 23.68], [9.598, 9.531, 20.053], [0.541, 5.829, 23.743], [9.34, 5.798, 20.126], [5.794, 5.832, 23.737], [1.836, 9.207, 19.074], [9.43, 2.377, 20.213], [6.946, 4.079, 23.303], [2.984, 5.823, 23.691], [1.074, 4.333, 18.368], [0.227, 4.077, 21.931], [9.611, 2.329, 22.21], [0.349, 5.818, 17.185], [2.948, 0.577, 21.732], [5.474, 4.077, 21.921], [2.985, 2.319, 23.696], [1.964, 9.961, 15.511], [9.612, 5.829, 22.206], [1.229, 0.889, 17.78], [0.542, 2.326, 23.747], [4.191, 2.347, 19.966], [7.132, 7.956, 18.794], [6.63, 9.731, 16.616], [7.55, 4.496, 15.035], [2.571, 3.788, 19.648], [8.613, 3.984, 19.382], [9.399, 10.202, 17.45], [3.964, 7.283, 15.966], [5.475, 7.575, 21.912], [4.357, 5.825, 22.217], [2.951, 7.565, 21.731], [8.233, 2.332, 23.675], [8.883, 7.72, 19.58], [8.561, 6.684, 15.421], [3.205, 3.071, 17.801], [1.694, 7.574, 23.316], [1.692, 4.074, 23.323], [8.202, 4.078, 21.718], [3.473, 5.7, 19.83], [3.161, 7.626, 19.286], [8.201, 0.583, 21.718], [6.942, 0.579, 23.301], [4.585, 7.906, 17.84], [5.853, 9.485, 18.375], [8.233, 9.329, 23.668], [1.383, 2.69, 16.728], [9.124, 2.241, 17.856], [10.12, 0.894, 19.102], [2.949, 4.066, 21.739], [0.543, 9.326, 23.744], [4.358, 9.325, 22.209], [8.98, 5.087, 17.693], [1.694, 0.575, 23.318], [5.352, 1.726, 16.179], [0.23, 7.579, 21.922], [5.288, 2.657, 18.112], [5.794, 9.328, 23.73], [8.234, 5.832, 23.67], [4.3, 9.318, 20.021], [8.204, 7.576, 21.715], [4.354, 8.984, 15.086], [4.026, 0.215, 17.793], [5.472, 0.579, 21.916], [3.832, 0.352, 15.767], [7.85, 0.83, 16.84], [4.071, 1.414, 11.087], [7.053, 6.519, 13.836], [4.001, 8.556, 12.872], [9.089, 2.707, 12.736], [7.809, 1.998, 15.217], [7.074, 5.596, 16.923], [1.506, 1.995, 19.93], [0.334, 4.253, 15.829], [5.896, 3.248, 14.873], [2.294, 6.954, 17.39], [9.173, 7.725, 13.245], [10.175, 7.501, 18.077], [6.726, 3.953, 18.906], [0.752, 9.127, 17.053], [0.09, 1.824, 15.197], [5.491, 10.148, 12.137], [2.638, 1.975, 15.333], [0.843, 1.655, 12.13], [1.279, 0.803, 13.923], [5.753, 6.634, 15.541], [2.832, 0.501, 19.484], [9.24, 3.299, 14.61]]}, "structure_after_r2SCAN": {"cell_angstrom": [10.5, 10.5, 29.0], "elements": "O O O O O Si Si O Si Si Si O Si Si O O O Si O Si Si O O Si Si Si O O O O O Si O O O O O O O O Si O O O Si O O O O O O O O Si O O O Si Si O Si Si Si O Si O Si O O O O O Hf O O O Hf O Hf O O O O O O O Hf O O O Hf Hf O O O O Hf O O O O O O Hf Hf O Hf O Hf O O Hf O O Hf Hf O O Hf O Hf O Hf O Hf O Hf O O Hf O Hf O O Hf O O O O O O O Hf Hf O Tm Tm O O Tm O O Zr O O O O Tm O O O O Zr O Zr Zr", "tags": "1010110000001111001011010011000100110011101000010101110010110100101101102112222212121122122122212121111111122221112221122112111222121212212112111111111111111111111111", "positions_angstrom": [[6.318, 7.786, 12.265], [6.463, 9.793, 5.253], [5.506, 3.535, 10.548], [7.145, 3.904, 5.634], [4.403, 4.234, 14.073], [8.957, 1.91, 8.487], [5.062, 9.721, 6.091], [4.737, 3.018, 6.177], [2.286, 0.317, 6.171], [1.471, 7.931, 7.44], [6.609, 5.971, 8.526], [3.157, 4.156, 7.907], [1.269, 7.994, 10.66], [5.877, 4.948, 11.24], [1.344, 8.008, 9.058], [2.138, 4.715, 12.806], [5.326, 6.929, 8.152], [5.747, 4.28, 6.369], [2.593, 8.484, 11.397], [3.699, 2.698, 7.367], [9.64, 9.104, 12.436], [0.228, 4.015, 11.216], [3.79, 0.089, 5.535], [10.224, 2.48, 11.425], [8.681, 3.822, 6.202], [6.807, 9.943, 8.52], [10.472, 8.892, 11.083], [5.708, 4.038, 16.568], [4.597, 8.189, 5.981], [6.177, 4.528, 7.92], [0.676, 4.201, 8.546], [4.294, 2.614, 10.076], [8.748, 3.639, 7.822], [8.982, 10.395, 5.314], [10.196, 5.395, 13.434], [6.659, 5.859, 10.134], [1.889, 9.407, 6.882], [8.011, 6.479, 7.806], [9.589, 2.025, 9.99], [7.565, 0.976, 8.695], [2.065, 4.064, 9.052], [4.516, 2.015, 8.586], [4.444, 5.636, 11.749], [9.978, 0.842, 7.53], [9.97, 1.032, 5.914], [5.452, 10.163, 7.63], [8.366, 7.775, 5.491], [2.868, 3.437, 10.281], [2.732, 6.909, 7.188], [10.426, 9.873, 13.579], [0.962, 0.732, 5.307], [3.532, 0.146, 13.266], [5.594, 1.848, 13.253], [9.97, 6.782, 14.38], [9.45, 2.54, 5.555], [2.49, 1.681, 7.044], [6.777, 4.752, 12.534], [7.912, 9.303, 5.832], [6.798, 9.133, 11.508], [6.701, 9.123, 9.892], [9.066, 6.73, 6.546], [3.622, 5.232, 13.129], [4.341, 6.862, 6.842], [4.889, 5.607, 5.937], [4.711, 0.881, 12.406], [9.337, 5.275, 5.864], [0.749, 5.191, 12.143], [8.2, 9.718, 12.019], [0.046, 7.358, 6.876], [3.454, 6.676, 13.895], [0.925, 6.494, 11.238], [7.828, 9.237, 7.466], [9.866, 9.143, 21.963], [0.73, 7.153, 15.278], [6.806, 0.834, 18.278], [0.479, 0.393, 21.684], [7.197, 7.393, 23.054], [6.046, 2.143, 23.494], [4.607, 2.141, 21.974], [3.238, 9.135, 23.436], [9.798, 9.335, 19.809], [0.794, 5.644, 23.499], [9.59, 5.614, 19.886], [6.047, 5.646, 23.494], [2.068, 9.039, 18.877], [9.702, 2.21, 19.975], [7.198, 3.894, 23.059], [3.237, 5.638, 23.447], [1.279, 4.168, 18.187], [0.479, 3.891, 21.687], [9.863, 2.143, 21.966], [0.567, 5.663, 17.021], [3.201, 0.392, 21.488], [5.726, 3.891, 21.678], [3.238, 2.134, 23.452], [2.157, 9.822, 15.329], [9.865, 5.643, 21.962], [1.428, 0.731, 17.592], [0.794, 2.14, 23.503], [4.426, 2.172, 19.736], [7.347, 7.683, 18.473], [6.829, 9.58, 16.379], [7.72, 4.439, 14.898], [2.795, 3.612, 19.438], [8.847, 3.796, 19.149], [9.585, 10.055, 17.218], [4.129, 7.158, 15.814], [5.728, 7.389, 21.668], [4.609, 5.639, 21.973], [3.204, 7.379, 21.488], [8.485, 2.147, 23.431], [9.077, 7.523, 19.352], [8.707, 6.646, 15.351], [3.416, 2.904, 17.59], [1.946, 7.388, 23.073], [1.944, 3.888, 23.079], [8.454, 3.893, 21.474], [3.734, 5.524, 19.613], [3.391, 7.459, 19.107], [8.454, 0.397, 21.474], [7.195, 0.394, 23.057], [4.804, 7.734, 17.661], [6.078, 9.301, 18.14], [8.485, 9.144, 23.424], [1.578, 2.551, 16.553], [9.308, 2.088, 17.64], [10.308, 0.704, 18.875], [3.202, 3.881, 21.495], [0.795, 9.141, 23.501], [4.611, 9.14, 21.965], [9.187, 4.922, 17.468], [1.946, 0.389, 23.075], [5.541, 1.614, 15.994], [0.482, 7.394, 21.679], [5.504, 2.504, 17.907], [6.046, 9.143, 23.487], [8.486, 5.647, 23.426], [4.55, 9.148, 19.802], [8.456, 7.391, 21.472], [4.545, 8.853, 14.925], [4.248, 0.024, 17.578], [5.724, 0.393, 21.672], [4.037, 0.231, 15.568], [8.038, 0.681, 16.613], [4.084, 1.364, 11.035], [7.229, 6.414, 13.728], [4.126, 8.427, 12.752], [9.192, 2.654, 12.679], [7.953, 1.942, 15.072], [7.236, 5.532, 16.848], [1.762, 1.84, 19.734], [0.584, 4.152, 15.641], [6.053, 3.202, 14.704], [2.494, 6.796, 17.224], [9.276, 7.66, 13.152], [10.39, 7.348, 17.886], [6.956, 3.792, 18.706], [0.956, 8.97, 16.862], [0.252, 1.723, 15.075], [5.569, 10.062, 11.996], [2.803, 1.827, 15.151], [0.921, 1.553, 12.021], [1.424, 0.687, 13.805], [5.896, 6.48, 15.38], [3.054, 0.33, 19.271], [9.402, 3.246, 14.536]]}, "notes_on_the_results": {"known_limit": "Where our DFT code holds a lanthanide's 4f shell in the core, it uses pslibrary's PAW files with an added f projector. That projector was set by agreement with VASP, so a repeat in VASP isn't wholly independent. "}, "run_times": ["melt and quench of 2 cells with the learned potential PET-MAD, 64 runs (166 atoms): 2,627 to 6,850 s each on 4 vCPUs (AMD EPYC, Intel Xeon).", "r²SCAN relaxation in our DFT code, 128 runs (166 atoms): 137 to 1,995 s each on 16 vCPUs (AMD EPYC, Intel Xeon).", "HSE06 single point in our DFT code, 4 runs (166 atoms): 693 to 1,357 s each on 16 vCPUs (AMD EPYC, Intel Xeon)."]}